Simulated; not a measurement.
{"layers_of": "Br", "formula": "Br", "series": "Only the coverage changes.", "face": "NbSi₂(10-12)", "about": "Part of a network of reactions for the thermal atomic layer deposition of NbSi2 on itself. The slab was cut from the crystal at rev-vdW-DF2's lattice (a = 4.810, c = 6.607 Å), and is 7.6 Å thick, with its lowest 52% of atoms held and Si outermost. In rev-vdW-DF2 it had the lowest surface energy, by only 1 to 3%, of 24 endings of 6 low-index faces that aren't polar, each in its smallest cell, at chemical potentials midway between those of the film's equilibria with its two neighbouring solids. In rev-vdW-DF2's tests of this slab with Cl, CO and an adatom, a finer k-mesh than the energies' moved an energy of adsorption by up to 0.006 eV (0.5%), a wider cell (where the site was the same) by 0.01 eV (1.0%), and more held layers by 0.03 eV (2.5%), where the percentages are of those energies' mean size.", "method": "Plane-wave PAW DFT in our DFT code. rev-vdW-DF2 made the structures and vibrations, from starts that learned potentials proposed, and r²SCAN+rVV10, optB88-vdW and RPBE are single points on those structures. optB88-vdW is close kin to rev-vdW-DF2, so their agreement shows little. RPBE has no dispersion, so it binds large fragments too weakly, to the slab and to each other. A star marks what is adsorbed. Energies are electronic, with no zero-point energy unless they say so. PET-MAD ran with D3 dispersion. The slab is Nb27Si60, with its lowest 45 atoms held, in a cell of 1.53 nm² by 25 Å, with a dipole correction. Its k-mesh is 2×2 shifted for structures and 3×3 shifted for energies, which are extrapolated from a Gaussian smearing of 0.2 eV. Each energy had a search for lower electronic states. rev-vdW-DF2's also tested for a magnet, and the other methods have spin only where it found one. Each layer is the lowest that was found with every copy whole and touching the slab, and with no atom of the slab over about 1.8 Å from its site. It has to repeat with the cell, so an order that doesn't fit is missed. Copies may not come within bonding distance, of about 1.25 single bonds, except by metal, Si or B atoms, or as bare P. Nothing here tests a layer against breaking up, or against a compound of the film.", "known_errors": ["Against 9 binding energies of H, O and small molecules on Ru, Rh and Ir, derived from measurements, the mean absolute error was 0.33 eV (29% of the mean size) in rev-vdW-DF2, 0.49 (43%) in r²SCAN+rVV10, 0.33 (29%) in optB88-vdW and 0.29 (25%) in RPBE. In rev-vdW-DF2, all of them were too strong. RPBE's error is mostly that of NH₃ and two alkanes, which it binds too weakly or not at all. In rev-vdW-DF2, 7 differences between them of over 0.2 eV (0.61 on average) were 25% off, and 100% had the right sign. So rev-vdW-DF2 missed our pass mark (0.2 eV and 25%, with differences under 50% off and 85% right in sign). Trends between faces are barely tested. No measured case had a halogen, a precursor or a large ligand, or was on Mo or a compound.", "Against the 7 densest layers seen in vacuum on Ru and Rh, the mean absolute error was 0.10 of a layer (17% of the mean size) in rev-vdW-DF2, 0.14 (23%) in r²SCAN+rVV10, 0.10 (17%) in optB88-vdW and 0.08 (14%) in RPBE. Ours end where one more molecule binds by under 30 kT, partly at assumed temperatures, and Cl's and Br's were 56% and 31% too dense in rev-vdW-DF2, though slow sticking may limit the measured ones. Against 2 measured falls of binding with coverage on Ru, the mean absolute error was 0.18 eV (41% of the mean size) in rev-vdW-DF2, 0.15 (34%) in r²SCAN+rVV10, 0.18 (40%) in optB88-vdW and 0.07 (16%) in RPBE. So rev-vdW-DF2 met our pass mark (20% in the layers, and 0.2 eV and 50% in the falls). No measured case was of a large ligand, or on Mo or a compound.", "For 42 random fragments and faces, a search twice as long from another seed differed by 0.010 eV a copy on average over 216 counts (4% of their mean change with coverage), and 0.24 at worst, where no atom of the slab had moved by over 0.8 Å. Where one had, it was 0.037 eV a copy on average over 69 counts (11% of their mean change with coverage), and 0.23 at worst.", "In 54 random cases with no spin in the narrower cells, VASP's r²SCAN+rVV10 gave the changes in a copy's mean energy with coverage within 0.011 eV of this program's on average (2.4% of their mean size), and 0.05 eV at worst."], "search": "At each count the learned potential PET-MAD began 64 to 96 relaxations, of ordered and random arrangements and of changes to the lowest. Another learned potential also ranked the lowest, with short anneals. DFT relaxed up to 5 of each count, and a lower one may exist.", "reaction": "½ Br2(g) → Br*", "how_to_read": "A further copy's energy is the mean for those added since the row before. Structures have z from the clean slab's highest atom. Only the last listed copy vibrates, with everything else still, and it needn't be a typical one.", "clean_face_in_rev-vdW-DF2": {"sides_Å": [[14.34, 0.0], [-4.66, 10.7]], "repeats_of_its_smallest_cell": 3, "work_function_eV": 4.98, "highest_atoms_Å": "Si 5.95 6.00 -2.35; Si 2.73 2.43 -2.35; Si 9.18 9.56 -2.35; Si 8.94 4.89 -1.90; Si 5.71 1.33 -1.90; Si -2.18 8.46 -1.90; Si 10.46 1.90 -1.39; Si 2.58 9.04 -1.39; Si -0.65 5.47 -1.39; Nb 6.76 8.52 -1.57; Nb 3.54 4.95 -1.57; Nb 0.31 1.38 -1.57; Nb 6.58 3.77 -1.20; Nb 3.36 0.20 -1.20; Nb 9.81 7.34 -1.20; Nb 7.97 0.89 -0.74; Nb 0.08 8.02 -0.74; Nb 11.19 4.45 -0.74; Si 12.27 0.23 -0.66; Si 4.38 7.36 -0.66; Si 1.15 3.80 -0.66; Si 7.43 6.20 -0.40; Si 4.20 2.64 -0.40; Si -3.68 9.77 -0.40; Si 4.93 9.74 -0.03; Si 1.70 6.17 -0.03; Si 12.81 2.60 -0.03; Si 8.92 3.30 0.00; Si 1.03 10.43 0.00; Si -2.19 6.86 0.00"}, "layers": [{"copies": 1, "per_nm²": 0.7, "each_further_copy_eV": {"rev-vdW-DF2": -2.02, "r²SCAN+rVV10": -2.2, "optB88-vdW": -2.0, "RPBE": -1.61, "range": "0.59 eV, 30% of their mean size (0.20 eV without RPBE)", "signs": "agree"}, "in_rev-vdW-DF2": {"copies_by_their_bonds": {"Br to 1 Nb and 1 Si": 1}, "bonds_to_the_slab_Å": {"Br–Nb": "2.77", "Br–Si": "2.37"}, "mean_bader_charge_e": -0.58, "work_function_eV": 4.88, "largest_move_of_a_slab_atom_Å": 0.18, "the_last_copy's_wavenumbers_cm-1": "57 98 164", "structure_Å": "Br 9.94 4.19 1.74"}}, {"copies": 4, "per_nm²": 2.6, "each_further_copy_eV": {"rev-vdW-DF2": -2.03, "r²SCAN+rVV10": -2.23, "optB88-vdW": -2.02, "RPBE": -1.6, "range": "0.63 eV, 32% of their mean size (0.21 eV without RPBE)", "signs": "agree"}, "mean_of_all_copies_eV": {"rev-vdW-DF2": -2.03, "r²SCAN+rVV10": -2.22, "optB88-vdW": -2.02, "RPBE": -1.6}, "in_rev-vdW-DF2": {"copies_by_their_bonds": {"Br to 1 Nb and 1 Si": 4}, "bonds_to_the_slab_Å": {"Br–Nb": "2.78 to 2.81", "Br–Si": "2.36 to 2.41"}, "to_the_nearest_other_copy_Å": "3.68 to 4.84", "mean_bader_charge_e": -0.57, "work_function_eV": 4.68, "largest_move_of_a_slab_atom_Å": 0.22, "the_last_copy's_wavenumbers_cm-1": "58 97 165", "structure_Å": "Br 9.68 8.65 1.30; Br -1.14 7.64 1.74; Br 6.71 0.57 1.75; Br 9.92 4.20 1.73"}}, {"copies": 6, "per_nm²": 3.9, "each_further_copy_eV": {"rev-vdW-DF2": -1.94, "r²SCAN+rVV10": -2.12, "optB88-vdW": -1.93, "RPBE": -1.44, "range": "0.68 eV, 37% of their mean size (0.19 eV without RPBE)", "signs": "agree"}, "mean_of_all_copies_eV": {"rev-vdW-DF2": -2.0, "r²SCAN+rVV10": -2.19, "optB88-vdW": -1.99, "RPBE": -1.55}, "in_rev-vdW-DF2": {"copies_by_their_bonds": {"Br to 1 Nb and 1 Si": 6}, "bonds_to_the_slab_Å": {"Br–Nb": "2.79 to 2.83", "Br–Si": "2.36 to 2.39"}, "to_the_nearest_other_copy_Å": "3.65", "mean_bader_charge_e": -0.57, "work_function_eV": 4.58, "largest_move_of_a_slab_atom_Å": 0.21, "the_last_copy's_wavenumbers_cm-1": "79 85 155", "structure_Å": "Br 6.51 5.11 1.32; Br 6.76 0.52 1.74; Br 9.74 8.67 1.32; Br 9.99 4.08 1.74; Br -1.12 7.65 1.74; Br 3.28 1.54 1.32"}}, {"copies": 8, "per_nm²": 5.2, "each_further_copy_eV": {"rev-vdW-DF2": -1.81, "r²SCAN+rVV10": -1.93, "optB88-vdW": -1.86, "RPBE": -1.51, "range": "0.42 eV, 24% of their mean size (0.12 eV without RPBE)", "signs": "agree"}, "mean_of_all_copies_eV": {"rev-vdW-DF2": -1.95, "r²SCAN+rVV10": -2.12, "optB88-vdW": -1.96, "RPBE": -1.54}, "in_rev-vdW-DF2": {"copies_by_their_bonds": {"Br to 1 Nb and 1 Si": 6, "Br to 1 Si": 2}, "bonds_to_the_slab_Å": {"Br–Nb": "2.78 to 2.83", "Br–Si": "2.30 to 2.38"}, "to_the_nearest_other_copy_Å": "3.69 to 3.94", "mean_bader_charge_e": -0.58, "work_function_eV": 4.96, "largest_move_of_a_slab_atom_Å": 0.55, "the_last_copy_is_bonded": "Br to 1 Si", "the_last_copy's_wavenumbers_cm-1": "41 52 178", "structure_Å": "Br 6.76 0.50 1.74; Br 3.25 1.56 1.31; Br 9.76 8.67 1.33; Br -1.03 7.55 1.74; Br 13.62 2.38 2.34; Br 10.08 4.01 1.73; Br 6.52 5.11 1.32; Br 2.46 5.88 2.34"}}, {"copies": 10, "per_nm²": 6.5, "mean_of_all_copies_eV": {"rev-vdW-DF2": -1.86, "r²SCAN+rVV10": -2.04, "optB88-vdW": -1.87, "RPBE": -1.43}, "in_rev-vdW-DF2": {"copies_by_their_bonds": {"Br to 1 Nb and 1 Si": 6, "Br to 1 Si": 3, "Br to 1 Nb and 2 Si": 1}, "bonds_to_the_slab_Å": {"Br–Nb": "2.77 to 2.85", "Br–Si": "2.27 to 2.66"}, "to_the_nearest_other_copy_Å": "3.32 to 3.99", "mean_bader_charge_e": -0.57, "work_function_eV": 4.99, "largest_move_of_a_slab_atom_Å": 1.12, "the_last_copy_is_bonded": "Br to 1 Si", "the_last_copy's_wavenumbers_cm-1": "64 70 175", "structure_Å": "Br 9.90 4.19 1.70; Br 5.59 9.23 2.31; Br 9.77 8.67 1.33; Br 3.57 1.45 1.36; Br 6.92 0.30 1.75; Br 2.74 6.32 2.53; Br 6.41 5.15 1.30; Br -1.00 7.45 1.74; Br 0.68 2.97 0.75; Br 12.35 1.62 2.41"}}, {"copies": 12, "per_nm²": 7.8, "mean_of_all_copies_eV": {"rev-vdW-DF2": -1.72, "r²SCAN+rVV10": -1.88, "optB88-vdW": -1.74, "RPBE": -1.25}, "in_rev-vdW-DF2": {"copies_by_their_bonds": {"Br to 1 Nb and 1 Si": 6, "Br to 1 Si": 5, "Br to 2 Nb": 1}, "bonds_to_the_slab_Å": {"Br–Nb": "2.73 to 2.91", "Br–Si": "2.27 to 2.42"}, "to_the_nearest_other_copy_Å": "3.28 to 3.74", "mean_bader_charge_e": -0.56, "work_function_eV": 5.25, "largest_move_of_a_slab_atom_Å": 1.3, "the_last_copy_is_bonded": "Br to 1 Si", "the_last_copy's_wavenumbers_cm-1": "72 99 168", "structure_Å": "Br 5.12 9.12 2.33; Br 4.14 2.76 1.95; Br 2.09 11.05 1.70; Br 12.12 3.23 1.52; Br 9.78 6.09 1.33; Br 6.34 5.22 1.24; Br 8.49 10.22 2.31; Br 0.91 2.71 0.71; Br 2.62 6.27 2.47; Br -2.24 10.44 1.43; Br -0.90 7.28 1.71; Br 8.83 2.93 2.43"}}, {"copies": 14, "per_nm²": 9.1, "mean_of_all_copies_eV": {"rev-vdW-DF2": -1.56, "r²SCAN+rVV10": -1.71, "optB88-vdW": -1.57, "RPBE": -1.06}, "in_rev-vdW-DF2": {"copies_by_their_bonds": {"Br to 1 Nb and 1 Si": 8, "Br to 1 Si": 6}, "bonds_to_the_slab_Å": {"Br–Nb": "2.69 to 2.83", "Br–Si": "2.25 to 2.55"}, "to_the_nearest_other_copy_Å": "3.23 to 3.65", "mean_bader_charge_e": -0.55, "work_function_eV": 5.24, "largest_move_of_a_slab_atom_Å": 1.52, "the_last_copy_is_bonded": "Br to 1 Nb and 1 Si", "the_last_copy's_wavenumbers_cm-1": "90 118 155", "structure_Å": "Br -2.36 6.96 2.41; Br 9.14 8.67 1.04; Br 5.60 3.16 1.40; Br 13.62 0.79 2.83; Br 0.92 6.68 1.47; Br 4.04 6.17 0.73; Br 5.65 9.46 2.42; Br 1.20 10.07 2.38; Br 2.03 3.14 2.29; Br -2.06 10.21 1.39; Br 9.79 4.57 1.61; Br 7.07 6.33 1.92; Br -1.45 3.71 1.28; Br 8.48 1.51 1.85"}}, {"copies": 16, "per_nm²": 10.4, "mean_of_all_copies_eV": {"rev-vdW-DF2": -1.36, "r²SCAN+rVV10": -1.48, "optB88-vdW": -1.35, "RPBE": -0.8}, "in_rev-vdW-DF2": {"copies_by_their_bonds": {"Br to 1 Nb and 1 Si": 7, "Br to 1 Si": 6, "Br to 2 Nb and 1 Si": 2, "Br to 1 Nb and 2 Si": 1}, "bonds_to_the_slab_Å": {"Br–Nb": "2.66 to 2.83", "Br–Si": "2.27 to 2.79"}, "to_the_nearest_other_copy_Å": "3.08 to 3.36", "mean_bader_charge_e": -0.52, "work_function_eV": 5.18, "largest_move_of_a_slab_atom_Å": 1.47, "the_last_copy_is_bonded": "Br to 1 Si", "the_last_copy's_wavenumbers_cm-1": "90 128 153", "structure_Å": "Br 4.45 8.55 2.28; Br 10.07 7.33 1.53; Br 12.44 1.96 2.98; Br 0.59 2.76 0.68; Br 4.79 4.90 0.78; Br 9.56 4.21 1.71; Br 1.41 10.12 2.39; Br 6.70 2.39 1.24; Br 3.50 1.47 1.24; Br -1.62 5.05 1.66; Br 2.03 5.91 2.41; Br -1.00 8.23 1.62; Br 7.54 9.41 0.85; Br 7.12 6.39 2.13; Br 5.01 11.62 1.57; Br -3.82 10.42 1.99"}}, {"copies": 17, "per_nm²": 11.1, "mean_of_all_copies_eV": {"rev-vdW-DF2": -1.25, "r²SCAN+rVV10": -1.36, "optB88-vdW": -1.25, "RPBE": -0.68}, "in_rev-vdW-DF2": {"copies_by_their_bonds": {"Br to 1 Nb and 1 Si": 7, "Br to 1 Si": 6, "Br to 2 Nb and 1 Si": 2, "Br to 2 Nb and 3 Si": 1, "Br to 1 Nb and 2 Si": 1}, "bonds_to_the_slab_Å": {"Br–Nb": "2.65 to 2.87", "Br–Si": "2.25 to 2.89"}, "to_the_nearest_other_copy_Å": "2.97 to 3.32", "mean_bader_charge_e": -0.52, "work_function_eV": 5.16, "largest_move_of_a_slab_atom_Å": 1.53, "the_last_copy_is_bonded": "Br to 1 Si", "the_last_copy's_wavenumbers_cm-1": "102 125 139", "structure_Å": "Br 4.37 8.54 2.37; Br 10.12 7.42 1.48; Br 12.34 2.19 3.12; Br 0.38 2.67 0.69; Br 5.08 5.08 0.76; Br -1.40 9.13 1.23; Br 9.54 4.32 1.66; Br 1.34 10.33 2.50; Br 6.69 2.41 1.21; Br 3.39 1.69 1.29; Br -1.65 5.29 1.71; Br 2.49 4.59 2.84; Br 1.17 7.27 1.51; Br 7.38 9.45 0.80; Br 7.24 6.52 2.22; Br 5.00 11.72 1.65; Br -4.15 10.55 2.08"}}, {"copies": 18, "per_nm²": 11.7, "mean_of_all_copies_eV": {"rev-vdW-DF2": -1.1, "r²SCAN+rVV10": -1.19, "optB88-vdW": -1.1, "RPBE": -0.53}, "in_rev-vdW-DF2": {"copies_by_their_bonds": {"Br to 1 Nb and 1 Si": 6, "Br to 1 Si": 6, "Br to 1 Nb": 3, "Br to 1 Nb and 2 Si": 3}, "bonds_to_the_slab_Å": {"Br–Nb": "2.54 to 2.80", "Br–Si": "2.33 to 2.87"}, "to_the_nearest_other_copy_Å": "3.00 to 3.17", "mean_bader_charge_e": -0.5, "work_function_eV": 5.25, "largest_move_of_a_slab_atom_Å": 1.53, "the_last_copy_is_bonded": "Br to 1 Nb and 2 Si", "the_last_copy's_wavenumbers_cm-1": "116 146 192", "structure_Å": "Br 9.64 4.47 1.71; Br -1.47 8.03 1.71; Br 6.41 0.90 1.71; Br 3.90 6.00 0.70; Br 7.12 9.57 0.70; Br 0.67 2.44 0.70; Br -4.32 10.37 2.06; Br 3.56 3.24 2.06; Br 6.79 6.81 2.06; Br 4.47 9.09 3.13; Br 12.35 1.95 3.13; Br 1.24 5.52 3.13; Br 3.25 0.33 1.37; Br 6.48 3.90 1.37; Br 9.71 7.47 1.37; Br 9.63 1.23 1.68; Br -1.48 4.79 1.68; Br 1.75 8.36 1.68"}}], "denser_layers": "With 19 copies PET-MAD's relaxations left no such layer: two copies came within bonding distance (16 starts); a copy rose out of contact with the slab (8 starts); one of the slab's atoms left its site (8 starts). DFT didn't try that count. So the last row is where the search ended, and a real layer may saturate before or after it.", "lower_structures": ["In rev-vdW-DF2, with 17 in the cell, a start in which two copies came within bonding distance ended 0.92 eV a cell lower, so that layer is at best metastable.", "In rev-vdW-DF2, with 18 in the cell, a start in which one of the slab's atoms left its site ended 2.04 eV a cell lower, so that layer is at best metastable."], "whether_the_methods_agree_on_further_copies": {"margin_eV": 0.05, "on_each_member's_sign": {"agree": 4, "disagree": 0}, "on_each_pair's_order": {"agree": 4, "disagree": 1, "too_close_to_tell": 1}}, "doubts": ["Some of these results are doubtful; see the notes after them."], "notes_on_the_results": {"doubts": ["With 10, 12, 14, 16, 17, 18 in the cell, atoms of the slab move by up to 1.5 Å, which the listed structures don't show. So those energies include a lifting of atoms or a rebuilding of the face, which wasn't searched for itself. They can lie several eV a cell above the lowest, so no further copy's energy is listed between such a row and the next."]}, "run_times": ["a search for a fragment's layers with the learned potential PET-MAD (109 atoms): 3,248 s on 16 vCPUs (AMD EPYC).", "anneals by molecular dynamics, and relaxations with a learned potential, and not DFT, 10 runs (88 to 105 atoms): 90 to 138 s each on one shared H100.", "relaxations with a learned potential, and not DFT, 10 runs (88 to 105 atoms): 1 to 2 s each on one shared H100.", "rev-vdW-DF2 relaxation of a slab in our DFT code, 41 runs (87 to 105 atoms): 33 to 248 s each on 16 vCPUs (AMD EPYC, Intel Xeon).", "rev-vdW-DF2 single point on a slab in our DFT code, with a search for lower electronic states, 12 runs (87 to 105 atoms): 16 to 400 s each on 16 vCPUs (AMD EPYC, Intel Xeon).", "r²SCAN+rVV10 single point on a slab in our DFT code, with a search for lower electronic states, 11 runs (87 to 105 atoms): 89 to 212 s each on 16 vCPUs (AMD EPYC, Intel Xeon).", "optB88-vdW single point on a slab in our DFT code, with a search for lower electronic states, 11 runs (87 to 105 atoms): 37 to 97 s each on 16 vCPUs (AMD EPYC).", "RPBE single point on a slab in our DFT code, with a search for lower electronic states, 11 runs (87 to 105 atoms): 24 to 60 s each on 16 vCPUs (AMD EPYC).", "rev-vdW-DF2 force constants of an adsorbate by finite differences in our DFT code, 10 runs (88 to 105 atoms): 84 to 155 s each on 16 vCPUs (AMD EPYC)."]}